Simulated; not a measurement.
{"formula": "PtS2", "space_group": "R-3m", "property": "electronic permittivity and Born charges", "method": {"name": "HSE06 perturbation theory, with the ions held, on the structure from r²SCAN+rVV10", "program": "dft", "known_error": "In our tests of HSE06 on 19 crystals without moments, the electronic permittivity was typically 2% from the measured one, and at worst 35% too low."}, "notes": ["The indices and the reflectance, at normal incidence, hold well below the gap and above the vibrations, and the polarisability is by Clausius and Mossotti's relation. A single permittivity is a mean over directions, and the single index and the reflectance follow from the mean electronic permittivity. The principal indices are listed lowest first, and the birefringence is their spread.", "Tensors have x along a and y in the plane of a and b, and a Born tensor is that of the atom at its site's listed position, with a row for each direction of the field. An element's sites are numbered in the structure's order.", "The structure's stability wasn't tested in HSE06.", "The values leave out spin–orbit coupling."], "caution": "Some of these results are doubtful; see the notes after them.", "values": {"electronic_permittivity": 11.5, "refractive_index": 3.39, "principal_refractive_indices": [2.513, 3.746, 3.746], "birefringence": 1.233, "reflectance_below_the_gap": 0.296, "electronic_polarisability_Å3_per_formula_unit": 10.7, "electronic_permittivity_tensor": [[14.0, 0, 0], [0, 14.0, 0], [0, 0, 6.31]], "born_charges_e": [{"site": "Pt", "mean": 2.06, "tensor": [[3.12, 0, 0], [0, 3.12, 0], [0, 0, -0.06]]}, {"site": "S1", "mean": -1.1, "tensor": [[-1.64, 0, 0], [0, -1.64, 0], [0, 0, -0.01]]}, {"site": "S2", "mean": -0.96, "tensor": [[-1.47, 0, 0], [0, -1.47, 0], [0, 0, 0.07]]}]}, "structure": {"cell": {"a": 3.54, "c": 31.952}, "sites": [["Pt", "6c", 0, 0, 0.0805], ["S", "6c", 0, 0, 0.214], ["S", "6c", 0, 0, 0.3754]], "relaxed_in": "r²SCAN+rVV10", "starting_structure": "a calculated one from the Open Quantum Materials Database"}, "ground_state": {"method": "r²SCAN+rVV10", "program": "dft", "energy_above_hull_meV_per_atom": 0, "magnetic_order": "none"}, "notes_on_the_results": {"notes": ["Where the gap without exact exchange is narrow or closed, as it is here, HSE06's electronic permittivity can be far off.", "The remaining notes are on the crystal's structure and ground state.", "At its size, the gap in r²SCAN+rVV10 is typically 20 to 40% too narrow, by our tests, and can be under half the real one."]}, "run_times": {"this_property": ["HSE06 single point (6 atoms, 100 k-points): 9 s on 16 vCPUs (Intel Xeon).", "HSE06 DFPT permittivity and Born charges with their ground state (6 atoms, 100 k-points, further k-points of its own for the field's response): 51 s on 16 vCPUs (AMD EPYC).", "Together these used 16 vCPU-minutes."]}}